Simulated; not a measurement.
{"formula": "K3Ce3TiS8", "space_group": "R-3m", "property": "relaxed structure and formation energy", "method": {"name": "r²SCAN+rVV10", "program": "dft"}, "notes": ["A learned potential took the relaxation's first steps, and DFT finished it. No distortion of lower symmetry was looked for, except any that an order of spins or orbitals brings, so the crystal may be unstable against one.", "The hull is built from a list of measured and predicted phases of these elements, in the same method. Most of those were relaxed by a learned potential and then loosely by DFT, which in a few left the potential's cell as it was.", "In our tests the cohesive energies of 22 transition metals missed by 0.4 eV per atom on average, and a compound carries its elements' errors in proportion.", "The states at the Fermi level are averaged over about 0.1 eV.", "A label such as S1 counts that element's sites, in the structure's order.", "The formation energy is relative to bcc K, fcc Ce, ω-Ti (lower in r²SCAN+rVV10 than its usual form) and orthorhombic S₈.", "Our list of phases has no other structure of this formula, so none was compared.", "r²SCAN leaves the 4f electron of trivalent Ce at the Fermi level, which can make an insulator a metal. A partly filled 4f shell has several states in r²SCAN, and a calculation can end in one that is up to 0.1 eV per atom above the lowest.", "r²SCAN+rVV10 can give a metal moments that are too large, or that the real one lacks, and can choose the wrong order.", "The moment on Ce is the spin alone, without the orbital moment, which opposes the spin and is usually larger."], "caution": "Some of these results are doubtful; see the notes after them.", "values": {"formation_energy_eV_per_atom": -1.964, "energy_above_hull_meV_per_atom": 63, "cohesive_energy_eV_per_atom": 4.99, "band_gap_eV": 0.0, "states_at_fermi_level_per_eV_per_atom": 0.53, "unenhanced_sommerfeld_coefficient_mJ_per_K2_per_mol_of_atoms": 1.25, "density_g_per_cm3": 3.33, "volume_Å3_per_atom": 27.96, "magnetic_order": "ferromagnetic", "kind_of_order_is_decided_in_this_method": false, "net_moment_μB_per_formula_unit": 3.0, "dimensions_of_bonding": 3, "is_polar": false, "nearest_neighbours_Å": {"Ti–S": 2.51, "Ce–S": 2.82, "K–S": 3.15}, "neighbours": {"K": "6 S (2 at 3.15 and 4 at 3.18 Å)", "Ce": "6 S (2 at 2.82 and 4 at 2.85 Å) [CeS₆ octahedron, angles 76 to 104°]", "Ti": "6 S at 2.51 Å [TiS₆ octahedron]", "S1": "3 Ce at 2.82 Å and 3 K at 3.15 Å", "S2": "1 Ti at 2.51 Å, 2 Ce at 2.85 Å and 2 K at 3.18 Å"}, "lowest_mixture_of_other_formulas": [{"formula": "KCeS2", "space_group": "R-3m", "share_of_atoms": 0.533, "formation_energy_eV_per_atom": -2.144, "structure_is_from": "the Materials Project"}, {"formula": "Ce3S5", "space_group": "Pnma", "share_of_atoms": 0.178, "formation_energy_eV_per_atom": -2.321, "structure_is_by_analogy": true}, {"formula": "KTi2S4", "space_group": "Pmmn", "share_of_atoms": 0.156, "formation_energy_eV_per_atom": -1.655, "structure_is_by_analogy": true}, {"formula": "K2TiS3", "space_group": "C2/c", "share_of_atoms": 0.133, "formation_energy_eV_per_atom": -1.601, "structure_is_from": "the Materials Project"}], "energy_above_that_mixture_meV_per_atom": 63}, "structure": {"cell": {"a": 8.107, "c": 22.105}, "sites": [["K", "9d", 0.5, 0, 0.5], ["Ce", "9e", 0.5, 0, 0], ["Ti", "3a", 0, 0, 0], ["S", "6c", 0, 0, 0.2621], ["S", "18h", 0.1482, 0.8518, 0.0635]], "relaxed_in": "r²SCAN+rVV10", "before_relaxation": {"source": "a calculated one from the Alexandria database", "space_group": "R-3m", "cell": {"a": 8.072, "c": 22.471}, "sites": [["K", "9d", 0.5, 0, 0.5], ["Ce", "9e", 0.5, 0, 0], ["Ti", "3a", 0, 0, 0], ["S", "6c", 0, 0, 0.2637], ["S", "18h", 0.1526, 0.8474, 0.0627]]}}, "notes_on_the_results": {"notes": ["Through its 6 S, Ce shares edges with 4 Ce and 2 Ti. Through its 6 S, Ti shares edges with 6 Ce. That count leaves out K.", "The magnetic order is undecided, since the runs disagree on how the lowest states rank.", "Any gap is under 0.05 eV, as the valence and conduction bands touch or nearly do."], "on_the_method": {"known_error": "On compounds with a large volume per atom in our tests, it missed measured formation enthalpies by 0.06 eV per atom and volumes by 1.7% on average. Its competing phases and elements may have used any of our builds. Put on one zero, their energies agreed within 0.13 meV per atom in nine of ten, but about one magnetic run in fifty ended in another state."}}, "run_times": {"relaxation_and_ground_state": ["The learned potential PET-MAD, first guess at the structure, which DFT may not use (15 atoms): 8 s on 4 vCPUs (AMD EPYC).", "r²SCAN+rVV10 single point (15 atoms, 25 k-points, spin-polarised): 3.8 min on 4 vCPUs (Intel Xeon).", "r²SCAN+rVV10 single point, 13 runs (spin-polarised): from 74 s (15 atoms, 128 k-points, light settings) to 60 min (30 atoms, 64 k-points, light settings) on 16 vCPUs, summing to 2.1 h.", "r²SCAN+rVV10 single point (30 atoms, 120 k-points, spin-polarised): 59 min on 32 vCPUs (Intel Xeon).", "r²SCAN+rVV10 relaxation, with its SCF unconverged, 2 runs (15 atoms, 100 k-points, spin-polarised): 4.8 min and 5.8 min (2 steps) on 16 vCPUs (Intel Xeon).", "r²SCAN+rVV10 relaxation (15 atoms, 100 k-points, spin-polarised, 7 steps): 17 min on 16 vCPUs (Intel Xeon).", "r²SCAN+rVV10 relaxation (15 atoms, 100 k-points, spin-polarised, 5 steps): 15 min on 32 vCPUs (Intel Xeon).", "r²SCAN+rVV10 single point (15 atoms, 5×5×5 k-mesh, light settings): 16 s on 4 vCPUs (Intel Xeon).", "r²SCAN+rVV10 single point, with its SCF unconverged (30 atoms, 120 k-points, spin-polarised): 14 min on 16 vCPUs (Intel Xeon).", "r²SCAN+rVV10 single point with band energies, 2 runs (15 atoms, 6×6×6 k-mesh, spin-polarised): 5.5 min (bands at 65 k-points) and 9.0 min (bands at 3 k-points) on 16 vCPUs (Intel Xeon).", "Together these used 89 vCPU-hours."]}}